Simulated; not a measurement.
{"formula": "Mg2GaPN4", "space_group": "Pmn2_1", "property": "point defect", "of": {"defect": "N vacancy", "site": ["N", "4b", 0.2226, 0.8126, 0.089]}, "method": {"name": "DD-RSH-CAM supercell at one k-point, with the atoms held where r²SCAN left them after a search in PBEsol, and corrected for its size", "program": "VASP 6.6.1, with our DFT code for the band gap and the permittivities, and pydefect 0.10.1 for the correction", "known_error": "Seven anion vacancies' levels were 0.2 eV from measured ones on average."}, "notes": ["The remaining notes are on the crystal's structure and ground state.", "The gap in r²SCAN is typically 20 to 30% too narrow, by our tests."], "caution": "Some of these results are doubtful; see the notes after them.", "structure": {"cell": {"a": 6.144, "b": 5.633, "c": 5.075}, "sites": [["Mg", "4b", 0.2479, 0.171, 0], ["Ga", "2a", 0, 0.3542, 0.4933], ["P", "2a", 0, 0.6644, 0.9904], ["N", "2a", 0, 0.3924, 0.1112], ["N", "2a", 0, 0.6553, 0.667], ["N", "4b", 0.2226, 0.8126, 0.089]], "relaxed_in": "r²SCAN", "starting_structure": "a calculated one from the Alexandria database"}, "values": {"host_band_gap_eV": 4.91, "stable_charges": [3, 2, 1, 0, -1], "further_charges_may_be_stable": true, "transition_levels": [{"charges": "+3/+2", "above_valence_band_eV": 1.17, "below_conduction_band_eV": 3.74}, {"charges": "+2/+1", "above_valence_band_eV": 1.26, "below_conduction_band_eV": 3.65}, {"charges": "+1/0", "above_valence_band_eV": 3.0, "below_conduction_band_eV": 1.91}, {"charges": "0/-1", "above_valence_band_eV": 3.59, "below_conduction_band_eV": 1.32}]}, "ground_state": {"method": "r²SCAN", "program": "our DFT code", "energy_above_hull_meV_per_atom": 34, "magnetic_order": "none"}, "notes_on_the_results": {"notes": ["Charges from +3 to −1 were calculated, in a supercell of 64 atoms whose images lie 9.8 Å apart. There, at one mean-value k-point, away from Γ, VASP relaxed 15 defect structures with PBEsol, and then, with r²SCAN, the best at each charge that the defect held. A relaxation stops, often at its first step in the second functional, once it is predicted to gain under 4 meV more in the first or 8 meV in the second, and that gain is counted. One that runs out of steps may have up to 50 meV left. The size correction (after Kumagai and Oba) uses a static permittivity of 7.3 to 9.7 by axis. Of three sites it is on the one that is lowest at a charge of +3, by 0.23 and 0.60 eV in PBEsol. Its other charges were started only there, and on another site its levels may differ.", "VASP then ran DD-RSH-CAM on five of the defect's structures and on the perfect cell, with the atoms held. Those are the states that were stable in r²SCAN or might become so, and the hybrid hasn't tested any other charge. The valence-band top is the perfect cell's highest level, moved by r²SCAN's step from its k-point to the true top, and the gap of 4.9 eV is DD-RSH-CAM's by our DFT code. DD-RSH-CAM's share of exact exchange falls from 100% at short range to 23% at long range, which is the inverse of the crystal's electronic permittivity, and is half way between at 0.3 Å.", "As the Fermi level rises through the gap, the defect's charge seems to go from +3 to +2, then +1, then 0, then −1. (+3/+2) lies 1.17 eV above the valence-band top and 3.74 eV below the conduction-band bottom. (+2/+1) lies 1.26 eV above the valence-band top and 3.65 eV below the conduction-band bottom. (+1/0) lies 3.00 eV above the valence-band top and 1.91 eV below the conduction-band bottom. (0/−1) lies 3.59 eV above the valence-band top and 1.32 eV below the conduction-band bottom.", "Counting from the valence-band top, the study from r²SCAN's energies, in HSE06's gap of 4.0 eV, has (+3/+2) at 0.45 eV; (+2/+1) at 0.60 eV; (+1/0) at 2.33 eV; (0/−1) at 2.94 eV. That puts (+3/+2) 3.60 eV, (+2/+1) 3.45 eV, (+1/0) 1.72 eV and (0/−1) 1.11 eV below HSE06's conduction-band bottom.", "At a charge of +3, its nearest P (at first 1.68 Å away) moves about 0.45 Å outwards, and its nearest Ga (at first 2.01 Å away) moves about 0.5 Å outwards. At a charge of +2, with one unpaired electron and 66% of the atoms' spin on three N, one P and one Ga, its nearest P (at first 1.68 Å away) moves about 0.25 Å outwards, and its nearest Ga (at first 2.01 Å away) moves about 0.3 Å outwards. At a charge of +1, its nearest P (at first 1.68 Å away) moves about 0.05 Å outwards, and its nearest Ga (at first 2.01 Å away) moves about 0.1 Å outwards. At a charge of 0, with one unpaired electron and 61% of the atoms' spin on one Ga, one P and one N, its nearest P (at first 1.68 Å away) moves about 0.05 Å outwards, and its nearest Ga (at first 2.01 Å away) moves by under 0.05 Å on average. At a charge of −1, its nearest P (at first 1.68 Å away) moves about 0.05 Å outwards, and its nearest Ga (at first 2.01 Å away) moves about 0.1 Å inwards.", "The study in r²SCAN has these doubts, which the hybrid hasn't tested. A separate search, for the crystal's doping limits, found this defect lower, with a formation energy at the valence-band top of −0.07 eV at a charge of +1, though perhaps on another site. So a stable charge or a level may be missing or wrong here.", "The charge +2 is stable by only 0.05 eV, which is within this method's error, so it may not be stable at all."]}, "run_times": {"this_property": ["Our DFT code, r²SCAN DFPT permittivity and Born charges with their ground state (16 atoms, 54 k-points, further k-points of its own for the field's response): 17 s on 16 vCPUs (AMD EPYC).", "Our DFT code, RPA@r²SCAN dielectric matrix at one q-point with its ground state (16 atoms, 2 k-points, 733 empty bands, 150 eV screening cutoff): 10 s on 16 vCPUs (AMD EPYC).", "Our DFT code, DD-RSH-CAM single point (16 atoms, 36 k-points): 41 s on 16 vCPUs (AMD EPYC).", "Our DFT code, DD-RSH-CAM's screened stand-in single point with band energies (16 atoms, 36 k-points, bands at 1 k-point): 38 s on 16 vCPUs (Intel Xeon).", "Our DFT code, r²SCAN single point (16 atoms, 54 k-points): 19 s on 4 vCPUs (Intel Xeon Platinum 8375C).", "Our DFT code, HSE06 single point with band energies (16 atoms, 36 k-points, bands at 1 k-point): 40 s on 16 vCPUs (AMD EPYC).", "Our DFT code, r²SCAN single point with band energies (16 atoms, 108 k-points, bands at 4 k-points): 10 s on 4 vCPUs (Intel Xeon 6975P-C).", "Our DFT code, r²SCAN DFPT Γ-point phonons, permittivity and Born charges with their ground state (16 atoms, 54 k-points, further k-points of its own for the field's response): 47 s on 16 vCPUs (AMD EPYC).", "pydefect, finite-size charge corrections, 20 runs: 2 to 3 s each on 4 vCPUs, summing to 53 s.", "Its runs, timed or not, include those on the perfect crystal, and the semilocal search for the defect's structures."]}}